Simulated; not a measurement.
{"formula": "CoTi4(PO4)6", "space_group": "R-3", "property": "magnetic ground state among collinear orders", "method": {"name": "r²SCAN+U (U = 2.3 eV on Co and 1.4 eV on Ti)", "program": "dft", "known_error": "On oxides and halides with a U in our tests, it told rightly whether a magnet has a net moment or is an antiferromagnet in 158 of 184, missed measured ordered moments by 0.3 μB on average, and gave an order to 10 of 11 that really have none. Its competing phases and elements may have used one too. Put on one zero, their energies agreed within 0.13 meV per atom in nine of ten, but about one magnetic run in fifty ended in another state."}, "notes": ["The moments are spins alone, and a site's is that within a sphere whose radius is about 0.4 of its atom's shortest bond.", "In our tests on oxides, the gap in r²SCAN with a U missed measured ones by 0.5 eV on average, and was about as often too wide as too narrow."], "caution": "Some of these results are doubtful; see the notes after them.", "structure": {"cell": {"a": 8.581, "c": 20.625}, "sites": [["Co", "3a", 0, 0, 0], ["Ti", "6c", 0, 0, 0.1459], ["Ti", "6c", 0, 0, 0.3683], ["P", "18f", 0.0076, 0.292, 0.7462], ["O", "18f", 0.0117, 0.1922, 0.8079], ["O", "18f", 0.0102, 0.1914, 0.6866], ["O", "18f", 0.0219, 0.1965, 0.4187], ["O", "18f", 0.0277, 0.8434, 0.9233]], "relaxed_in": "r²SCAN+U (U = 2.3 eV on Co and 1.4 eV on Ti)", "starting_structure": "a calculated one from the Materials Project"}, "values": {"magnetic_order": "ferromagnetic", "kind_of_order_is_decided_in_this_method": false, "net_moment_μB_per_formula_unit": 3.0, "magnetisation_T": 0.08, "site_moments_μB": {"Co": 2.69}, "list_of_orders": [{"order": "spins opposed in all of the Co–Co pairs at 8.47 Å", "energy_meV_per_magnetic_atom": -0.1}, {"order": "spins opposed in 2/3 of the Co–Co pairs at 8.47 Å", "energy_meV_per_magnetic_atom": -0.1}, {"order": "spins opposed in 1/3 of the Co–Co pairs at 8.47 Å", "energy_meV_per_magnetic_atom": 0.0}, {"order": "parallel spins", "energy_meV_per_magnetic_atom": 0}]}, "ground_state": {"method": "r²SCAN+U", "program": "dft", "energy_above_hull_meV_per_atom": 0}, "notes_on_the_results": {"notes": ["By their coarse meshes of k-points, the list's energies can be several meV off.", "The magnetic order is undecided, since the lowest states are too close to rank with confidence. One of them has opposed spins and no net moment, and the values are for another. The spins lie 8.5 Å or more apart and hardly couple, so they would be paramagnetic at all but the lowest temperatures.", "No state is clearly lower than this one, of those found from five collinear starts. The list's distances and energies, per Co, are from rougher runs with fewer k-points, on the structure relaxed from parallel spins. With the full k-points, and relaxed only where that promised a gain, the best other state lies 0.1 meV per Co lower. That is so slight that parallel spins are shown by convention. The list leaves out the state without moments, which lies at +2951.", "The electrons with a U may settle in several states, and this is the lowest that a search found in this cell. The orbitals with a U have less symmetry than the starting structure, and the atoms were free to follow. A run that starts from free atoms' orbitals, with high parallel spins, ends instead in a metal. That lies 30 meV per atom above the lowest state that a search of the orbitals finds, with both on a starting guess that a learned potential had relaxed and DFT hadn't."]}}